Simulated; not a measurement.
{"series": "A molecule breaks one of a surface atom's bonds (the etchant: HX; the proton's relay: none; the surface: Si(100)-(2×1), with one X on each dimer atom; the site: 1; the bond: to *Ge (a back bond); the atom's end groups: X₂; the atom's bonds to the solid: 2; the earlier steps: 1 × X₂; the atom's replaced neighbours: 3 Ge)", "what_changes": "the halogen X", "about": "These values are gathered from the members' own records, and the series may have further members that aren't given here. A pair of members is compared in the methods that have both. The methods disagree on it if two put it in opposite orders, each by more than any stated margin, and it's otherwise too close to tell if one is within that margin. Signs are counted likewise. A percentage is null where the mean size is within the margin. Agreement between methods doesn't show that they're right.", "quantities": [{"quantity": "the barrier from the lowest earlier minimum on the surface to the saddle, in eV", "methods_and_checks": ["Plane-wave PAW DFT on slabs in the DFT code, with no zero-point terms. A learned potential proposed the structures, r²SCAN+rVV10 converged them, and any other method is a single point on those. Where 17 saddles from the same search were set against experiments, mostly for small molecules on silicon and metals, r²SCAN+rVV10's energy from the gas was off by 0.38 eV on average (70% of their mean size), and too low in 16. Against seven measured activation energies of eliminations from silanes, halodisilanes and germanes in the gas, r²SCAN+rVV10 with zero-point terms was off by 0.18 eV on average (8%), and missed our mark on the changes between like reactions (0.28 eV off, or about 100% of their mean size). On those molecules ωB97M-V (7%) and CCSD(T) (5%) met our marks. The highest step of one atom's removal didn't predict the measured activation energies of eight whole etches of Si and SiO₂, and missed our mark. Three of those, all by halogens or their atoms, had a stage for which no path to a stable product was found, and the other five were off by 0.8 eV on average (about 80%). RPBE has no dispersion term, so can put a state that dispersion binds, as it does a large adsorbed molecule, far too high. The methods' agreement is therefore also counted without it. A value “on a cluster” is a hybrid's on the slab, corrected to the named method on a cluster that is cut from it, and so isn't independent of that hybrid's."], "members": [{"member": "F", "r²SCAN+rVV10": 1.21, "HSE06-D3(BJ)": 1.35, "rev-vdW-DF2": 1.18, "RPBE": 1.22, "ωB97M-V on a cluster": 1.33}, {"member": "Cl", "note": "Its own record lists a doubt. Its layer is crowded, and the value includes that strain or its relief. A proton is held on the way by the surface's own Cl, so the surface helps this path as a base or a relay would. ", "r²SCAN+rVV10": 1.41, "HSE06-D3(BJ)": 1.44, "rev-vdW-DF2": 1.28, "RPBE": 1.61, "ωB97M-V on a cluster": 1.47}], "agreement": {"margin": 0.03, "all methods but RPBE and ωB97M-V on a cluster": {"on_each_member's_sign": {"agree": 2, "disagree": 0}, "on_each_pair's_order": {"agree": 1, "disagree": 0}}, "all methods": {"on_each_member's_sign": {"agree": 2, "disagree": 0}, "on_each_pair's_order": {"agree": 1, "disagree": 0}}, "HSE06-D3(BJ) against r²SCAN+rVV10": {"on_each_member's_sign": {"agree": 2, "disagree": 0}, "on_each_pair's_order": {"agree": 1, "disagree": 0}, "mean_difference": 0.085, "mean_absolute_difference_as_percent_of_the_mean_size": 6.5, "mean_absolute_difference_in_changes_between_members_as_percent_of_their_mean_size": 55.0}, "rev-vdW-DF2 against r²SCAN+rVV10": {"on_each_member's_sign": {"agree": 2, "disagree": 0}, "on_each_pair's_order": {"agree": 1, "disagree": 0}, "mean_difference": -0.08, "mean_absolute_difference_as_percent_of_the_mean_size": 6.1, "mean_absolute_difference_in_changes_between_members_as_percent_of_their_mean_size": 50.0}, "RPBE against r²SCAN+rVV10": {"on_each_member's_sign": {"agree": 2, "disagree": 0}, "on_each_pair's_order": {"agree": 1, "disagree": 0}, "mean_difference": 0.105, "mean_absolute_difference_as_percent_of_the_mean_size": 8.0, "mean_absolute_difference_in_changes_between_members_as_percent_of_their_mean_size": 95.0}, "ωB97M-V on a cluster against r²SCAN+rVV10": {"on_each_member's_sign": {"agree": 2, "disagree": 0}, "on_each_pair's_order": {"agree": 1, "disagree": 0}, "mean_difference": 0.09, "mean_absolute_difference_as_percent_of_the_mean_size": 6.9, "mean_absolute_difference_in_changes_between_members_as_percent_of_their_mean_size": 30.0}}}, {"quantity": "the largest rise on the whole way from the reactants to the products, any desorption included, in eV", "methods_and_checks": ["Plane-wave PAW DFT on slabs in the DFT code, with no zero-point terms. A learned potential proposed the structures, r²SCAN+rVV10 converged them, and any other method is a single point on those. Where 17 saddles from the same search were set against experiments, mostly for small molecules on silicon and metals, r²SCAN+rVV10's energy from the gas was off by 0.38 eV on average (70% of their mean size), and too low in 16. Against seven measured activation energies of eliminations from silanes, halodisilanes and germanes in the gas, r²SCAN+rVV10 with zero-point terms was off by 0.18 eV on average (8%), and missed our mark on the changes between like reactions (0.28 eV off, or about 100% of their mean size). On those molecules ωB97M-V (7%) and CCSD(T) (5%) met our marks. The highest step of one atom's removal didn't predict the measured activation energies of eight whole etches of Si and SiO₂, and missed our mark. Three of those, all by halogens or their atoms, had a stage for which no path to a stable product was found, and the other five were off by 0.8 eV on average (about 80%). RPBE has no dispersion term, so can put a state that dispersion binds, as it does a large adsorbed molecule, far too high. The methods' agreement is therefore also counted without it. A value “on a cluster” is a hybrid's on the slab, corrected to the named method on a cluster that is cut from it, and so isn't independent of that hybrid's."], "members": [{"member": "F", "r²SCAN+rVV10": 1.21, "HSE06-D3(BJ)": 1.35, "rev-vdW-DF2": 1.18, "RPBE": 1.3, "ωB97M-V on a cluster": 1.33}, {"member": "Cl", "note": "Its own record lists a doubt. Its layer is crowded, and the value includes that strain or its relief. A proton is held on the way by the surface's own Cl, so the surface helps this path as a base or a relay would. ", "r²SCAN+rVV10": 1.41, "HSE06-D3(BJ)": 1.44, "rev-vdW-DF2": 1.28, "RPBE": 1.7, "ωB97M-V on a cluster": 1.47}], "agreement": {"margin": 0.03, "all methods but RPBE and ωB97M-V on a cluster": {"on_each_member's_sign": {"agree": 2, "disagree": 0}, "on_each_pair's_order": {"agree": 1, "disagree": 0}}, "all methods": {"on_each_member's_sign": {"agree": 2, "disagree": 0}, "on_each_pair's_order": {"agree": 1, "disagree": 0}}, "HSE06-D3(BJ) against r²SCAN+rVV10": {"on_each_member's_sign": {"agree": 2, "disagree": 0}, "on_each_pair's_order": {"agree": 1, "disagree": 0}, "mean_difference": 0.085, "mean_absolute_difference_as_percent_of_the_mean_size": 6.5, "mean_absolute_difference_in_changes_between_members_as_percent_of_their_mean_size": 55.0}, "rev-vdW-DF2 against r²SCAN+rVV10": {"on_each_member's_sign": {"agree": 2, "disagree": 0}, "on_each_pair's_order": {"agree": 1, "disagree": 0}, "mean_difference": -0.08, "mean_absolute_difference_as_percent_of_the_mean_size": 6.1, "mean_absolute_difference_in_changes_between_members_as_percent_of_their_mean_size": 50.0}, "RPBE against r²SCAN+rVV10": {"on_each_member's_sign": {"agree": 2, "disagree": 0}, "on_each_pair's_order": {"agree": 1, "disagree": 0}, "mean_difference": 0.19, "mean_absolute_difference_as_percent_of_the_mean_size": 14.5, "mean_absolute_difference_in_changes_between_members_as_percent_of_their_mean_size": 100.0}, "ωB97M-V on a cluster against r²SCAN+rVV10": {"on_each_member's_sign": {"agree": 2, "disagree": 0}, "on_each_pair's_order": {"agree": 1, "disagree": 0}, "mean_difference": 0.09, "mean_absolute_difference_as_percent_of_the_mean_size": 6.9, "mean_absolute_difference_in_changes_between_members_as_percent_of_their_mean_size": 30.0}}}, {"quantity": "the saddle's energy from the gas, in eV", "methods_and_checks": ["Plane-wave PAW DFT on slabs in the DFT code, with no zero-point terms. A learned potential proposed the structures, r²SCAN+rVV10 converged them, and any other method is a single point on those. Where 17 saddles from the same search were set against experiments, mostly for small molecules on silicon and metals, r²SCAN+rVV10's energy from the gas was off by 0.38 eV on average (70% of their mean size), and too low in 16. Against seven measured activation energies of eliminations from silanes, halodisilanes and germanes in the gas, r²SCAN+rVV10 with zero-point terms was off by 0.18 eV on average (8%), and missed our mark on the changes between like reactions (0.28 eV off, or about 100% of their mean size). On those molecules ωB97M-V (7%) and CCSD(T) (5%) met our marks. The highest step of one atom's removal didn't predict the measured activation energies of eight whole etches of Si and SiO₂, and missed our mark. Three of those, all by halogens or their atoms, had a stage for which no path to a stable product was found, and the other five were off by 0.8 eV on average (about 80%). RPBE has no dispersion term, so can put a state that dispersion binds, as it does a large adsorbed molecule, far too high. The methods' agreement is therefore also counted without it. A value “on a cluster” is a hybrid's on the slab, corrected to the named method on a cluster that is cut from it, and so isn't independent of that hybrid's."], "members": [{"member": "F", "r²SCAN+rVV10": 0.85, "HSE06-D3(BJ)": 1.1, "rev-vdW-DF2": 0.91, "RPBE": 1.3, "ωB97M-V on a cluster": 1.04}, {"member": "Cl", "note": "Its own record lists a doubt. Its layer is crowded, and the value includes that strain or its relief. A proton is held on the way by the surface's own Cl, so the surface helps this path as a base or a relay would. ", "r²SCAN+rVV10": 1.23, "HSE06-D3(BJ)": 1.26, "rev-vdW-DF2": 1.12, "RPBE": 1.7, "ωB97M-V on a cluster": 1.31}], "agreement": {"margin": 0.03, "all methods but RPBE and ωB97M-V on a cluster": {"on_each_member's_sign": {"agree": 2, "disagree": 0}, "on_each_pair's_order": {"agree": 1, "disagree": 0}}, "all methods": {"on_each_member's_sign": {"agree": 2, "disagree": 0}, "on_each_pair's_order": {"agree": 1, "disagree": 0}}, "HSE06-D3(BJ) against r²SCAN+rVV10": {"on_each_member's_sign": {"agree": 2, "disagree": 0}, "on_each_pair's_order": {"agree": 1, "disagree": 0}, "mean_difference": 0.14, "mean_absolute_difference_as_percent_of_the_mean_size": 13.5, "mean_absolute_difference_in_changes_between_members_as_percent_of_their_mean_size": 57.9}, "rev-vdW-DF2 against r²SCAN+rVV10": {"on_each_member's_sign": {"agree": 2, "disagree": 0}, "on_each_pair's_order": {"agree": 1, "disagree": 0}, "mean_difference": -0.025, "mean_absolute_difference_as_percent_of_the_mean_size": 8.2, "mean_absolute_difference_in_changes_between_members_as_percent_of_their_mean_size": 44.7}, "RPBE against r²SCAN+rVV10": {"on_each_member's_sign": {"agree": 2, "disagree": 0}, "on_each_pair's_order": {"agree": 1, "disagree": 0}, "mean_difference": 0.46, "mean_absolute_difference_as_percent_of_the_mean_size": 44.2, "mean_absolute_difference_in_changes_between_members_as_percent_of_their_mean_size": 5.3}, "ωB97M-V on a cluster against r²SCAN+rVV10": {"on_each_member's_sign": {"agree": 2, "disagree": 0}, "on_each_pair's_order": {"agree": 1, "disagree": 0}, "mean_difference": 0.135, "mean_absolute_difference_as_percent_of_the_mean_size": 13.0, "mean_absolute_difference_in_changes_between_members_as_percent_of_their_mean_size": 28.9}}}, {"quantity": "the adsorption energy, in eV", "methods_and_checks": ["Plane-wave PAW DFT on slabs in the DFT code, with no zero-point terms. A learned potential proposed the structures, r²SCAN+rVV10 converged them, and any other method is a single point on those. Where 17 saddles from the same search were set against experiments, mostly for small molecules on silicon and metals, r²SCAN+rVV10's energy from the gas was off by 0.38 eV on average (70% of their mean size), and too low in 16. Against seven measured activation energies of eliminations from silanes, halodisilanes and germanes in the gas, r²SCAN+rVV10 with zero-point terms was off by 0.18 eV on average (8%), and missed our mark on the changes between like reactions (0.28 eV off, or about 100% of their mean size). On those molecules ωB97M-V (7%) and CCSD(T) (5%) met our marks. The highest step of one atom's removal didn't predict the measured activation energies of eight whole etches of Si and SiO₂, and missed our mark. Three of those, all by halogens or their atoms, had a stage for which no path to a stable product was found, and the other five were off by 0.8 eV on average (about 80%). RPBE has no dispersion term, so can put a state that dispersion binds, as it does a large adsorbed molecule, far too high. The methods' agreement is therefore also counted without it. A value “on a cluster” is a hybrid's on the slab, corrected to the named method on a cluster that is cut from it, and so isn't independent of that hybrid's."], "members": [{"member": "F", "r²SCAN+rVV10": -0.37, "HSE06-D3(BJ)": -0.25, "rev-vdW-DF2": -0.27, "RPBE": 0.08, "ωB97M-V on a cluster": -0.29}, {"member": "Cl", "note": "Its own record lists a doubt. Its layer is crowded, and the value includes that strain or its relief.", "r²SCAN+rVV10": -0.17, "HSE06-D3(BJ)": -0.18, "rev-vdW-DF2": -0.15, "RPBE": 0.08, "ωB97M-V on a cluster": -0.16}], "agreement": {"margin": 0.03, "all methods but RPBE and ωB97M-V on a cluster": {"on_each_member's_sign": {"agree": 2, "disagree": 0}, "on_each_pair's_order": {"agree": 1, "disagree": 0}}, "all methods": {"on_each_member's_sign": {"agree": 0, "disagree": 2}, "on_each_pair's_order": {"agree": 0, "disagree": 0, "too_close_to_tell": 1}}, "HSE06-D3(BJ) against r²SCAN+rVV10": {"on_each_member's_sign": {"agree": 2, "disagree": 0}, "on_each_pair's_order": {"agree": 1, "disagree": 0}, "mean_difference": 0.055, "mean_absolute_difference_as_percent_of_the_mean_size": 24.1, "mean_absolute_difference_in_changes_between_members_as_percent_of_their_mean_size": 65.0}, "rev-vdW-DF2 against r²SCAN+rVV10": {"on_each_member's_sign": {"agree": 2, "disagree": 0}, "on_each_pair's_order": {"agree": 1, "disagree": 0}, "mean_difference": 0.06, "mean_absolute_difference_as_percent_of_the_mean_size": 22.2, "mean_absolute_difference_in_changes_between_members_as_percent_of_their_mean_size": 40.0}, "RPBE against r²SCAN+rVV10": {"on_each_member's_sign": {"agree": 0, "disagree": 2}, "on_each_pair's_order": {"agree": 0, "disagree": 0, "too_close_to_tell": 1}, "mean_difference": 0.35, "mean_absolute_difference_as_percent_of_the_mean_size": 129.6, "mean_absolute_difference_in_changes_between_members_as_percent_of_their_mean_size": 100.0}, "ωB97M-V on a cluster against r²SCAN+rVV10": {"on_each_member's_sign": {"agree": 2, "disagree": 0}, "on_each_pair's_order": {"agree": 1, "disagree": 0}, "mean_difference": 0.045, "mean_absolute_difference_as_percent_of_the_mean_size": 16.7, "mean_absolute_difference_in_changes_between_members_as_percent_of_their_mean_size": 35.0}}}, {"quantity": "the reaction energy, in eV", "methods_and_checks": ["Plane-wave PAW DFT on slabs in the DFT code, with no zero-point terms. A learned potential proposed the structures, r²SCAN+rVV10 converged them, and any other method is a single point on those. Where 17 saddles from the same search were set against experiments, mostly for small molecules on silicon and metals, r²SCAN+rVV10's energy from the gas was off by 0.38 eV on average (70% of their mean size), and too low in 16. Against seven measured activation energies of eliminations from silanes, halodisilanes and germanes in the gas, r²SCAN+rVV10 with zero-point terms was off by 0.18 eV on average (8%), and missed our mark on the changes between like reactions (0.28 eV off, or about 100% of their mean size). On those molecules ωB97M-V (7%) and CCSD(T) (5%) met our marks. The highest step of one atom's removal didn't predict the measured activation energies of eight whole etches of Si and SiO₂, and missed our mark. Three of those, all by halogens or their atoms, had a stage for which no path to a stable product was found, and the other five were off by 0.8 eV on average (about 80%). RPBE has no dispersion term, so can put a state that dispersion binds, as it does a large adsorbed molecule, far too high. The methods' agreement is therefore also counted without it. A value “on a cluster” is a hybrid's on the slab, corrected to the named method on a cluster that is cut from it, and so isn't independent of that hybrid's."], "members": [{"member": "F", "r²SCAN+rVV10": -1.13, "HSE06-D3(BJ)": -0.88, "rev-vdW-DF2": -0.94, "RPBE": -0.57, "ωB97M-V on a cluster": -1.09}, {"member": "Cl", "note": "Its own record lists a doubt. Its layer is crowded, and the value includes that strain or its relief.", "r²SCAN+rVV10": -0.9, "HSE06-D3(BJ)": -0.83, "rev-vdW-DF2": -0.69, "RPBE": -0.08, "ωB97M-V on a cluster": -0.95}], "agreement": {"margin": 0.03, "all methods but RPBE and ωB97M-V on a cluster": {"on_each_member's_sign": {"agree": 2, "disagree": 0}, "on_each_pair's_order": {"agree": 1, "disagree": 0}}, "all methods": {"on_each_member's_sign": {"agree": 2, "disagree": 0}, "on_each_pair's_order": {"agree": 1, "disagree": 0}}, "HSE06-D3(BJ) against r²SCAN+rVV10": {"on_each_member's_sign": {"agree": 2, "disagree": 0}, "on_each_pair's_order": {"agree": 1, "disagree": 0}, "mean_difference": 0.16, "mean_absolute_difference_as_percent_of_the_mean_size": 15.8, "mean_absolute_difference_in_changes_between_members_as_percent_of_their_mean_size": 78.3}, "rev-vdW-DF2 against r²SCAN+rVV10": {"on_each_member's_sign": {"agree": 2, "disagree": 0}, "on_each_pair's_order": {"agree": 1, "disagree": 0}, "mean_difference": 0.2, "mean_absolute_difference_as_percent_of_the_mean_size": 19.7, "mean_absolute_difference_in_changes_between_members_as_percent_of_their_mean_size": 8.7}, "RPBE against r²SCAN+rVV10": {"on_each_member's_sign": {"agree": 2, "disagree": 0}, "on_each_pair's_order": {"agree": 1, "disagree": 0}, "mean_difference": 0.69, "mean_absolute_difference_as_percent_of_the_mean_size": 68.0, "mean_absolute_difference_in_changes_between_members_as_percent_of_their_mean_size": 113.0}, "ωB97M-V on a cluster against r²SCAN+rVV10": {"on_each_member's_sign": {"agree": 2, "disagree": 0}, "on_each_pair's_order": {"agree": 1, "disagree": 0}, "mean_difference": -0.005, "mean_absolute_difference_as_percent_of_the_mean_size": 4.4, "mean_absolute_difference_in_changes_between_members_as_percent_of_their_mean_size": 39.1}}}]}